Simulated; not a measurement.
{"formula": "ZnAl2O4", "space_group": "Fd-3m", "property": "barrier to an ion's migration", "of": {"ion": "O", "charge": -2, "mechanism": "vacancy", "path": "the easiest"}, "method": {"name": "r²SCAN in a supercell, on paths from nudged elastic bands in the learned potential PET-MAD", "program": "The DFT code, with UPET 0.3.1 and ASE 3.30 for the paths", "known_error": "For doubly charged ions in crystals without moments we have compared only four barriers with measurements, which plain r²SCAN missed by 0.1 to 0.3 eV, three of them too low."}, "notes": ["The barrier is the least energy, above the lowest form of one isolated vacancy, at which the hops that were found join into an endless path. The energy to make the vacancy, its binding to other defects, and zero-point motion are left out.", "The supercell has 56 atoms and repeats every 8.1 Å, with the crystal's lattice held. The vacancy is made by removing O²⁻, against a uniform background charge, so no polaron goes with it.", "The potential's own values come from structures that the learned potential PET-MAD relaxed and DFT didn't. The potential was trained on r²SCAN, and has no notion of charge.", "Within one search, any second potential only recalculates the energies, with no atom moved, and its figures aren't given here.", "Fixed settings of the search for hops, unless a run says otherwise: BFGS relaxes the defect's forms to 0.015 eV/Å or for 150 steps, whichever comes first. A band starts with 5 to 9 images between its ends, and has springs of 1 eV/Å² and the improved tangent. FIRE moves it to 0.3 eV/Å or for 25 steps, and then, with its top image climbing and looser limits for the others, to 0.04 eV/Å or for 80 steps. A band that passes a resting place is split there. A top image that hasn't settled is then moved on its own, by BFGS. A hop is given up if its ends relax to other places, if over 0.12 eV/Å is left on its top image, or if an atom jumps over 2.2 Å between images. In a larger cell BFGS relaxes each form and saddle to 0.01 eV/Å or for 110 steps, with a saddle kept from moving along its band. Any band still running 120 minutes into the search is stopped, and so is any relaxation at 180 minutes.", "Fixed settings of DFT's correction of a hop: it takes up to 10 quasi-Newton steps, which start from the potential's force constants and move no atom over 0.2 Å. They end once the next is predicted to change the energy by under 0.02 eV, or 0.06 after the last that is allowed, and that change is added. A saddle whose first forces reach 0.15 eV/Å (rms) is also tested by a step off it, if any step is left.", "The remaining notes are on the crystal's structure and ground state.", "The gap in r²SCAN is typically 20 to 30% too narrow, by our tests."], "caution": "Some of these results are doubtful; see the notes after them.", "structure": {"origin_choice": 2, "cell": {"a": 8.079}, "sites": [["Zn", "8a", 0.125, 0.125, 0.125], ["Al", "16d", 0.5, 0.5, 0.5], ["O", "32e", 0.2641, 0.2641, 0.2641]], "relaxed_in": "r²SCAN", "starting_structure": "a measured one from the Crystallography Open Database"}, "values": {"barrier_eV": 1.44, "path_crosses_the_crystal": "in all three directions", "hops_calculated_in_DFT": [{"between": "two O sites", "length_Å": 2.87, "saddle_above_the_lowest_form_eV": 1.44}], "neighbours_of_the_moving_ion": {"at_the_limiting_saddle": "1 Al at 1.76 Å and 2 Zn at 2.03 Å", "nearest_other_atom_there": "O at 2.54 Å", "nearest_Al_there_had_they_not_moved": "1.62 Å", "nearest_Al_when_it_is_on_its_lattice_site": "3 at 1.91 Å"}, "by_the_learned_potential_alone": {"barrier_without_size_correction_eV": null, "energies_along_the_limiting_hop_without_size_correction_eV": [0.0, 0.86, 2.54, 3.74, 2.76, 0.95, 0.0], "limiting_hop_bows_by_Å": 0.4}}, "ground_state": {"method": "r²SCAN", "program": "dft", "energy_above_hull_meV_per_atom": 0, "magnetic_order": "none"}, "notes_on_the_results": {"notes": ["The barrier isn't corrected for the strain between the defect and its periodic copies, which is often worth 0.1 eV. The potential's correction, from a cell of 224 atoms (14.0 Å), wasn't applied, since the potential is too far from r²SCAN here. By a sum over point charges, the charge's interaction with its copies makes the barrier too high by about 0.8 eV divided by the static permittivity, which wasn't calculated.", "On the potential's vacancy and saddle, r²SCAN found forces of 0.94 eV/Å (rms). Relaxing them in r²SCAN moved atoms by up to 1.00 Å. That took 8 steps for the vacancy and 4 steps for the saddle.", "The potential's own barrier has no value, since the top of a hop that may decide the barrier changes from 3.74 to 1.06 eV between supercells of 56 and 224 atoms. Taken as they stand, its energies give 3.74 eV in this supercell. The potential's own barrier is rough, as any over 3 eV is, since a potential learns few cells that are so squeezed.", "The search follows a limited number of forms and hops, and can miss a lower path. Of 4 candidate hops, 3 were followed to a saddle."]}, "run_times": {"this_property": ["The learned potential PET-MAD, relaxations and nudged elastic bands for a vacancy's hops (55 atoms, at least 3 paths, minima and saddles relaxed again with 223 atoms): 2.5 min on 16 vCPUs (AMD EPYC).", "The learned potential PET-MAD, finite-difference Hessian to precondition DFT's steps, 2 runs (55 atoms): 33 s each on 4 vCPUs (Intel Xeon).", "r²SCAN single point, 15 runs (55 atoms, 1 k-point, charged cell): 5 to 6 s each on 4 vCPUs (AMD EPYC), summing to 77 s.", "Together these used 50 vCPU-minutes."]}}